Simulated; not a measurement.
{"formula": "K8Na3Tl13", "space_group": "R-3m", "property": "surface energy and work function", "of": {"face": "(0 0 0 1)", "termination": "half a plane of Na, with 3 Tl at 1.43 Å beneath it as cut"}, "method": {"name": "r²SCAN on a slab", "program": "dft", "known_error": "In our r²SCAN tests, work functions were 0.2 eV too low on average and up to 0.7 (37 faces of 16 crystals), and five elements' mean surface energies within 21% of measurement; compounds' are untested."}, "notes": ["The surface stress is rough: in our test on one face of a metal, it went from 0.8 to 1.9 N/m with the mesh and the thickness.", "The cut leaves half of one plane on each side, and a face that ends in a whole plane can have very different values.", "The cut breaks 11.2 K–Tl (3.77 to 3.86 Å), 8.4 K–Na (3.64 to 4.10 Å) and 8.4 Na–Tl (3.16 to 3.34 Å) bonds per nm², besides 5.6 K–K (4.76 Å) contacts, for the two new faces together.", "The slab is bare and stoichiometric. A learned potential (PET-OMat) chose its cut and starting positions, from which r²SCAN relaxed it. A reconstruction may have been missed, and no other thickness was tried.", "The values leave out spin–orbit coupling."], "caution": "Some of these results are doubtful; see the notes after them.", "structure": {"cell": {"a": 11.127, "c": 23.388}, "sites": [["K", "6c", 0, 0, 0.2398], ["K", "18h", 0.1334, 0.8666, 0.4143], ["Na", "9d", 0.5, 0, 0.5], ["Tl", "3a", 0, 0, 0], ["Tl", "18h", 0.1085, 0.8915, 0.1057], ["Tl", "18h", 0.165, 0.835, 0.6905]], "relaxed_in": "r²SCAN", "starting_structure": "a calculated one from the Materials Cloud three-dimensional crystals database, as copied in the data set Massive Atomic Diversity", "slab": {"atoms": 96, "thickness_A": 15.6, "surface_cell": {"a": 11.13, "b": 19.27, "gamma": 90.0}}}, "values": {"surface_energy_J_per_m2": 0.33, "work_function_eV": 2.49, "tensile_surface_stress_averaged_over_directions_N_per_m": 0.2, "outer_atoms_move_out_from_slab_middle_A": {"Na": {"least": -0.02, "greatest": 0.14}}}, "ground_state": {"method": "r²SCAN", "program": "dft", "energy_above_hull_meV_per_atom": 0, "magnetic_order": "none"}, "notes_on_the_results": {"notes": ["The atoms of so soft a crystal can stay where the learned potential left them, with forces under the limit, so the outer atoms' moves are unsure.", "Another cut of this face gives 0.35 J/m², as the mean of its two sides."]}, "run_times": {"this_property": ["The learned potential PET-OMat, first guess at the structure, which DFT may not use (24 atoms): 8 s on 4 vCPUs (AMD EPYC).", "The learned potential PET-OMat, screening and relaxations of candidate slabs, 3 runs (at most 112 atoms): from 1.7 min (1 face) to 5.5 min (13 faces) on 16 vCPUs (AMD EPYC), summing to 9.4 min.", "r²SCAN relaxation in a fixed cell, 6 runs (cell with vacuum): from 80 s (48 atoms, 16 k-points, 6 steps) to 7.6 min (96 atoms, 8 k-points, 11 steps) on 16 vCPUs (AMD EPYC), summing to 19 min.", "r²SCAN single point, 11 runs: from 50 s (24 atoms, 225 k-points) to 4.9 min (96 atoms, 18 k-points, cell with vacuum) on 16 vCPUs (AMD EPYC), summing to 22 min.", "Together these used 14 vCPU-hours.", "These runs were for 6 cuts of its faces together."]}}